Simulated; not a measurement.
{"formula": "Cs2Al(NO3)5", "space_group": "P3_121", "property": "orbital make-up of the electronic states", "method": {"name": "r²SCAN, with Löwdin's projections of the states", "program": "our DFT code", "known_error": "In our tests on 61 crystals, our DFT code and VASP agreed within 0.05 eV on a centre and 1 point on a share nine times in ten, but another choice of orbitals often changes a share by 10 to 60% of itself, and typically moves a centre by 0.1 eV, or by 0.3 for an early metal's d and 0.7 for a metal's p."}, "notes": ["Our DFT code projects the states on free atoms' orbitals, made orthogonal by Löwdin's method, and our own script averages over energy, so counts and shares are approximate.", "A shell's centre is the mean energy of the middle 80% of its filled states, over all its element's atoms, and its marks are the means around their 10% and 90% points. Its count includes its share of the bonds, so a formally empty shell has one too.", "Energies are from the valence-band top, and states are counted down to −12 eV, or −17 for Cs 5p. A shell may have gaps between its marks, so its centre is a mean and needn't be a level. Weight in a distant band can pull a mark far out, and the centre too.", "The shares of the highest filled and the lowest empty state are means over any states that are degenerate with them. Those within 0.3 eV can differ, since a flatter band nearby can outweigh that state.", "The rest of the states lies in shells that aren't named, such as most elements' outer s, or in no orbital, as between the atoms. Most metals' empty p shells aren't projected on, so their neighbours' counts and shares take in part of that weight.", "The empty d shell of Cs isn't projected on, so the other atoms' shares take in part of that weight.", "These states are calculated without spin–orbit coupling, which would split Cs 5p.", "The remaining notes are on the crystal's structure and ground state.", "The gap in r²SCAN is typically 20 to 30% too narrow, by our tests."], "caution": "Some of these results are doubtful; see the notes after them.", "values": {"filled_shells": {"Cs 5p": {"electrons_per_atom": 6.0, "centre_eV": -5.4, "lower_mark_eV": -5.8, "upper_mark_eV": -5.0}, "Al 3p": {"electrons_per_atom": 0.8, "centre_eV": -7.6, "lower_mark_eV": -10.5, "upper_mark_eV": -2.5}, "N 2p": {"electrons_per_atom": 1.8, "centre_eV": -7.74, "lower_mark_eV": -8.7, "upper_mark_eV": -7.0}, "O 2p": {"electrons_per_atom": 4.5, "centre_eV": -3.16, "lower_mark_eV": -8.4, "upper_mark_eV": -0.5}}, "shares_within_0.3_eV_of_the_valence_band_top_percent": {"O 2p": 99, "the rest": 1}, "shares_within_0.3_eV_of_the_conduction_band_bottom_percent": {"O 2p": 56, "N 2p": 39, "Al 3p": 1, "the rest": 4}, "shares_of_the_highest_filled_state_percent": {"O 2p": 99, "the rest": 1}, "shares_of_the_lowest_empty_state_percent": {"O 2p": 56, "N 2p": 38, "Al 3p": 1, "the rest": 4}}, "structure": {"cell": {"a": 11.059, "c": 9.954}, "sites": [["Cs", "3a", 0.2959, 0, "1/3"], ["Cs", "3b", 0.4624, 0, "5/6"], ["Al", "3a", 0.6862, 0, "1/3"], ["N", "3a", 0.902, 0, "1/3"], ["N", "6c", 0.0937, 0.749, 0.9406], ["N", "6c", 0.2454, 0.6834, 0.5811], ["O", "3a", 0.0106, 0, "1/3"], ["O", "6c", 0.0293, 0.7042, 0.36], ["O", "6c", 0.088, 0.8815, 0.6009], ["O", "6c", 0.1089, 0.6181, 0.5948], ["O", "6c", 0.1269, 0.7623, 0.8126], ["O", "6c", 0.1882, 0.3777, 0.3534], ["O", "6c", 0.1884, 0.4981, 0.9081], ["O", "6c", 0.2985, 0.61, 0.5742]], "relaxed_in": "r²SCAN", "starting_structure": "a calculated one from the Materials Project"}, "ground_state": {"method": "r²SCAN", "program": "our DFT code", "energy_above_hull_meV_per_atom": 0, "magnetic_order": "none"}, "notes_on_the_results": {"notes": ["What a shell has below the lowest energy that is counted, as in the 2s bands of N, O and F, is left out, so its count can be short. That limit may run through a band here, so the marks and centres of Al 3p may depend on it.", "The highest energy at which Cs 5p holds most of the states is −5.16 eV, and the next band begins 0.65 eV above that."]}, "run_times": {"this_property": ["Our DFT code, r²SCAN single point with density of states (69 atoms, 3×3×3 k-mesh, 6×6×6 k-mesh for the density of states): 3.6 min on 16 vCPUs (AMD EPYC)."]}}